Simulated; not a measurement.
{"formula": "In2Mo2O7(SeO3)2·H2O", "space_group": "C2/c", "property": "Bader charges", "method": {"name": "r²SCAN, with Bader's analysis of the density", "program": "our DFT code", "known_error": "In our tests on over 100 crystals, our DFT code's and VASP's mean charges of an element differed by 0.01 e in the median, and by about 0.3 e at most, in perchlorates, where our DFT code's match a calculation with all the electrons."}, "notes": ["Sites are numbered by element in the order of the structure's list, and are given only where an element's atoms differ by 0.05 e or more.", "A Bader charge is not an oxidation state: in a salt it's usually smaller, and in an alloy it also counts how the atoms share the space.", "Our own script averages the atoms' charges, and gives any maximum of the density on a bond between two like atoms of a non-metal or metalloid to those atoms.", "The remaining notes are on the crystal's structure and ground state.", "In a wide-gap oxide of Ti, V, Nb, Ta, Mo or W, the gap in r²SCAN is typically 0 to 15% below the measured edge of absorption, by our tests."], "structure": {"cell": {"a": 20.36, "b": 5.594, "c": 13.812, "beta": 132.23}, "sites": [["In", "8f", 0.2309, 0.1498, 0.0952], ["Mo", "8f", 0.1028, 0.1404, 0.2954], ["H", "8f", 0.0293, 0.2822, 0.8266], ["Se", "8f", 0.1189, 0.3507, 0.5672], ["O", "4e", 0, 0.2822, 0.25], ["O", "4e", 0, 0.8212, 0.25], ["O", "8f", 0.0661, 0.064, 0.1473], ["O", "8f", 0.1218, 0.3926, 0.0043], ["O", "8f", 0.1355, 0.1367, 0.4946], ["O", "8f", 0.1641, 0.3992, 0.3358], ["O", "8f", 0.1866, 0.099, 0.8996], ["O", "8f", 0.2228, 0.3375, 0.7161]], "relaxed_in": "r²SCAN", "starting_structure": "a measured one from the Crystallography Open Database"}, "values": {"mean_charges_e": {"In": 2.08, "Mo": 2.79, "H": 0.65, "Se": 2.12, "O": -1.09}, "charges_of_unlike_sites_e": {"O1": -1.09, "O2": -1.26, "O3": -0.84, "O4": -1.16, "O5": -1.17, "O6": -1.0, "O7": -1.16, "O8": -1.15}, "mean_basin_volumes_Å3": {"In": 11.7, "Mo": 9.5, "H": 1.9, "Se": 16.9, "O": 15.0}}, "ground_state": {"method": "r²SCAN", "program": "our DFT code", "energy_above_hull_meV_per_atom": 0, "magnetic_order": "none"}, "run_times": {"this_property": ["Our DFT code, r²SCAN single point with Bader charges (44 atoms, 81 k-points): 37 s on 16 vCPUs (AMD EPYC)."]}}